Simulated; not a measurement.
{"formula": "TaSe2", "space_group": "C2/m", "property": "orbital make-up of the electronic states", "method": {"name": "r²SCAN+rVV10, with Löwdin's projections of the states", "program": "our DFT code", "known_error": "In our tests on 61 crystals, our DFT code and VASP agreed within 0.05 eV on a centre and 1 point on a share nine times in ten, but another choice of orbitals often changes a share by 10 to 60% of itself, and typically moves a centre by 0.1 eV, or by 0.3 for an early metal's d and 0.7 for a metal's p."}, "notes": ["Our DFT code projects the states on free atoms' orbitals, made orthogonal by Löwdin's method, and our own script averages over energy, so counts and shares are approximate.", "A shell's centre is the mean energy of the middle 80% of its filled states, over all its element's atoms, and its marks are the means around their 10% and 90% points. Its count includes its share of the bonds, so a formally empty shell has one too.", "Energies are from the Fermi level, and states are counted down to −17 eV. A shell may have gaps between its marks, so its centre is a mean and needn't be a level. Weight in a distant band can pull a mark far out, and the centre too.", "Densities of states are of both spins, and are converged to about 5%, except beside narrow peaks and in dips. Those at the Fermi level are averaged over about 0.1 eV, so beside a steep edge they take in its tail.", "The rest of the states lies in shells that aren't named, such as most elements' outer s, or in no orbital, as between the atoms. Most metals' empty p shells aren't projected on, so their neighbours' counts and shares take in part of that weight.", "These states are calculated without spin–orbit coupling, which would split Se 4p and Ta 5d."], "structure": {"cell": {"a": 13.831, "b": 3.485, "c": 8.798, "beta": 110.4}, "sites": [["Ta", "2a", 0, 0, 0], ["Ta", "4i", 0.3477, 0, 0.6943], ["Se", "4i", 0.017, 0, 0.3079], ["Se", "4i", 0.3009, 0, 0.3688], ["Se", "4i", 0.356, 0, 0.9834]], "relaxed_in": "r²SCAN+rVV10", "starting_structure": "a calculated one from the Alexandria database"}, "values": {"filled_shells": {"Ta 5d": {"electrons_per_atom": 3.9, "centre_eV": null, "lower_mark_eV": null, "upper_mark_eV": -0.5}, "Se 4p": {"electrons_per_atom": 4.3, "centre_eV": -3.56, "lower_mark_eV": -5.6, "upper_mark_eV": -1.5}}, "states_at_the_fermi_level_per_eV_per_atom": 0.4, "mean_states_per_eV_per_atom_in_ranges_from_the_fermi_level": {"−1.5 to 0 eV": 0.37, "−0.3 to 0 eV": 0.38, "0 to 0.3 eV": 0.37, "0 to 1.5 eV": 0.43}, "shares_at_the_fermi_level_percent": {"Ta 5d": 68, "Se 4p": 27, "the rest": 4}, "states_at_the_fermi_level_per_eV_per_atom_of_its_element": {"Ta 5d": 0.83, "Se 4p": 0.17}}, "ground_state": {"method": "r²SCAN+rVV10", "program": "our DFT code", "energy_above_hull_meV_per_atom": 20, "magnetic_order": "none"}, "notes_on_the_results": {"notes": ["Part of Ta 5d lies far down, among the s bands, which pull its lower mark down to −9.1 eV, and can pull its centre too, which comes out at −3.38 eV, so neither is given as a value.", "Within 1.5 eV of the Fermi level the density of states, per eV and atom and averaged over about 0.1 eV, is highest (0.75) at +1.25 eV. Within 1.5 eV of the Fermi level it is lowest (0.25) at −1.15 eV.", "The remaining notes are on the crystal's structure and ground state.", "The crystal lies 20 meV per atom above another structure of this formula, a measured one (COD 2310532) in space group P6_3/mmc."]}, "run_times": {"this_property": ["Our DFT code, r²SCAN+rVV10 single point with density of states (9 atoms, 605 k-points, 3,200-point k-mesh for the density of states): 1.8 min on 16 vCPUs (Intel Xeon)."]}}